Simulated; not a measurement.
{"formula": "ScMnFe4", "space_group": "F-43m", "property": "relaxed structure and formation energy", "method": {"name": "r²SCAN", "program": "dft", "known_error": "On magnetic metals in our tests, it missed measured formation enthalpies by 0.08 eV per atom and volumes by 2% on average. Its competing phases and elements may have used any of our builds. Put on one zero, their energies agreed within 0.13 meV per atom in nine of ten, but about one magnetic run in fifty ended in another state."}, "notes": ["A learned potential took the relaxation's first steps, and DFT finished it. No distortion of lower symmetry was looked for, except any that an order of spins or orbitals brings, so the crystal may be unstable against one.", "The hull is built from a list of measured and predicted phases of these elements, in the same method. Most of those were relaxed by a learned potential and then loosely by DFT, which in a few left the potential's cell as it was.", "In our tests the cohesive energies of 22 transition metals missed by 0.4 eV per atom on average, and a compound carries its elements' errors in proportion.", "The states at the Fermi level are averaged over about 0.1 eV.", "Our list of phases has no other structure of this formula, so none was compared.", "r²SCAN puts the magnetic metals Cr, Fe and Co too low in energy beside many of their compounds, so one that has been made can seem unstable, most of all where that element is among its competing phases. In our tests, the formation energies of CoSb, Co₂P, Zr₂Co, HfCo₂, FeGe, FeSi and Cr₃Si lay about 0.1 to 0.2 eV per atom above measured ones, but those of Pt's alloys with Cr or Fe (CrPt₃, FePt, FePt₃ and Fe₃Pt) lay about as far below.", "r²SCAN can give a metal moments that are too large, or that the real one lacks, and can choose the wrong order."], "values": {"formation_energy_eV_per_atom": -0.013, "energy_above_hull_meV_per_atom": 71, "cohesive_energy_eV_per_atom": 4.33, "band_gap_eV": 0.0, "states_at_fermi_level_per_eV_per_atom": 1.28, "unenhanced_sommerfeld_coefficient_mJ_per_K2_per_mol_of_atoms": 3.03, "density_g_per_cm3": 6.39, "volume_Å3_per_atom": 13.99, "magnetic_order": "ferrimagnetic", "kind_of_order_is_decided_in_this_method": true, "net_moment_μB_per_formula_unit": 12.94, "dimensions_of_bonding": 3, "is_polar": false, "nearest_neighbours_Å": {"Fe–Fe": 2.46, "Mn–Fe": 2.88, "Sc–Fe": 2.88}, "neighbours": {"Sc": "12 Fe at 2.88 Å and 4 Mn at 3.01 Å", "Mn": "12 Fe at 2.88 Å and 4 Sc at 3.01 Å", "Fe": "6 Fe at 2.46 Å, 3 Mn at 2.88 Å and 3 Sc at 2.88 Å [icosahedron]"}, "lowest_mixture_of_other_formulas": [{"formula": "Sc6Fe23", "space_group": "Fm-3m", "share_of_atoms": 0.806, "formation_energy_eV_per_atom": -0.105, "structure_is_by_analogy": true}, {"formula": "Mn", "share_of_atoms": 0.167}, {"formula": "Fe", "share_of_atoms": 0.028}], "energy_above_that_mixture_meV_per_atom": 71}, "structure": {"cell": {"a": 6.95}, "sites": [["Sc", "4a", 0, 0, 0], ["Mn", "4c", 0.25, 0.25, 0.25], ["Fe", "16e", 0.6249, 0.6249, 0.6249]], "relaxed_in": "r²SCAN", "before_relaxation": {"source": "a calculated one from the Alexandria database", "space_group": "F-43m", "cell": {"a": 6.804}, "sites": [["Sc", "4a", 0, 0, 0], ["Mn", "4c", 0.25, 0.25, 0.25], ["Fe", "16e", 0.6245, 0.6245, 0.6245]]}}, "notes_on_the_results": {"notes": ["The formation energy is relative to hcp Sc (ferromagnetic in r²SCAN, unlike the real metal; the moments lower that metal by about 40 meV per Sc atom), antiferromagnetic δ-Mn (lower in r²SCAN than its usual form) and ferromagnetic bcc Fe."]}, "run_times": {"relaxation_and_ground_state": ["The learned potential PET-OMat, first guess at the structure, which DFT may not use (6 atoms): 10 s on 4 vCPUs (AMD EPYC).", "r²SCAN single point, 2 runs (6 atoms, spin-polarised): 13 s (5×5×5 k-mesh) and 21 s (7×7×7 k-mesh, light settings) on 4 vCPUs.", "r²SCAN relaxation, 2 runs (6 atoms, spin-polarised): 16 s (432 k-points, 6 steps) and 23 s (8×8×8 k-mesh, 9 steps) on 4 vCPUs (AMD EPYC).", "r²SCAN relaxation, 2 runs (12 atoms, spin-polarised): 26 s (256 k-points, 7 steps) and 52 s (216 k-points, 6 steps) on 16 vCPUs (AMD EPYC).", "r²SCAN single point, 12 runs (spin-polarised): from 5 s (6 atoms, 7×7×7 k-mesh, light settings) to 30 s (12 atoms, 216 k-points, light settings) on 4 vCPUs, summing to 3.3 min.", "r²SCAN single point, 2 runs (12 atoms, 216 k-points, spin-polarised, light settings): 14 to 21 s each on 16 vCPUs (AMD EPYC).", "r²SCAN single point with band energies (6 atoms, 1,024 k-points, bands at 108 k-points, spin-polarised): 24 s on 4 vCPUs (AMD EPYC).", "Together these used 50 vCPU-minutes."]}}